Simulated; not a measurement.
{"material": "amorphous SiO₂/largely crystalline HfO₂ with an oxide layer of 75% Ga and 25% Y", "family": "dipole layers between amorphous silica and largely crystalline hafnia", "design": {"dopant": "Ga", "codopant": "Y", "share": 25}, "added_cations_1e14_per_cm2": {"Ga": 5.44, "Y": 1.81}, "method": "Learned potentials made this structure. NEP89 quenched the two films, and PET-MAD relaxed them, and then, with every mass set to 25 u, melted the middle of the stack at 5000 K, held it at 3200 K for 4.5 ps, cooled it to 1400 K in 9 ps and then to 100 K, and relaxed it. r²SCAN at 500 eV (PAW, Γ point, dipole correction) then relaxed it for up to 12 steps, towards 0.12 eV/Å. Atoms tagged 0 stayed where the potentials put them, and those tagged 2 moved as one body. The undoped stacks' and crystalline oxides' values were calculated beforehand in the DFT code, with the same PAW files. A threshold shift is the vacuum step of a blank, which is the same stack with a layer of HfO₂, less this stack's.", "check_against_measurements": "This method missed its check: for six elements, differences between mean shifts were 0.32 V off, where 0.25 was allowed and predicting no change gives 0.44. That supports a large change's direction, and not its size. The other quantities are unchecked. No measured shift was compared for Ga. Measured with Y alone, in other stacks: −0.14 V for 0.1 nm of its oxide, and −0.22 V for 0.7 nm (Zheng et al., IEEE Transactions on Electron Devices, 2022).", "limits": "There is no silicon channel, gate metal or fixed charge, and the layer was put at the interface by hand. The potentials have no explicit long-range electrostatics. PET-MAD's energies favour large dipoles more than r²SCAN's do, so it probably exaggerates differences between layers. The slab's free faces can set its gap. The melt's height is fixed by an assumed volume for each oxide, which the added thickness mostly repeats.", "note": "This is one small glass. Its step scatters from glass to glass by 0.6 to 1.2 V, depending on the layer, so only the mean of many is a prediction. A state's shares are as the DFT code divides it among the atoms, and another division would give other shares.", "zero_of_the_shifts": "The blank only adds HfO₂ to HfO₂, which should shift nothing, yet its vacuum step lies 0.26 ± 0.05 V from that of the stack with no layer, for an unknown cause. So the zero of these shifts is unsure by about that much, and those from the blank were mostly more negative than the measured ones. This layer's mean shift is negative from the blank and positive from the stack with no layer, so the calculation doesn't show which way it moves a threshold.", "threshold_shift_of_all_cells_V": {"mean": -0.03, "standard_error": 0.063, "cells": 128, "mean_from_the_stack_with_no_layer": 0.234}, "r2SCAN": {"vacuum_step_hafnia_less_silica_eV": -1.443, "slab_gap_eV": 3.851, "highest_filled_state_shares": {"O": 0.95, "Si": 0.0, "Hf": 0.04, "Y": 0.0, "Ga": 0.01}, "lowest_empty_state_shares": {"O": 0.57, "Si": 0.0, "Hf": 0.25, "Y": 0.01, "Ga": 0.17}, "threshold_shift_V": -0.197, "largest_force_left_eV_per_angstrom": 0.285, "dopants": {"Ga": {"effective_coordination_number": 4.14, "oxygen_bond_angstrom": 1.87, "share_of_its_oxygens_on_Si": 0.09, "share_of_its_oxygens_on_Hf": 0.91}, "Y": {"effective_coordination_number": 3.98, "oxygen_bond_angstrom": 2.189, "share_of_its_oxygens_on_Si": 0.33, "share_of_its_oxygens_on_Hf": 0.67}}, "Si_O_Si_bridges": 45, "oxygens_on_one_Si": 6, "O_O_bonds": 0}, "HSE06_on_that_structure": {"vacuum_step_hafnia_less_silica_eV": -1.54, "slab_gap_eV": 4.912}, "structure_from_the_learned_potentials": {"cell_angstrom": [10.5, 10.5, 29.0], "elements": "O O Si O Si O Si O O O O Si O Si O O Si O O O O O O Si O O O O Si O O O Si Si Si O O Si O O Si O Si O O Si Si O O Si O Si Si O Si Si O O O O O O O O O O O Si O O Si Si O O Hf Hf O O O Hf Hf O O O O Hf Hf O Hf O Hf Hf O O O O O O O Hf Hf O O O O O O O O O Hf Hf O O O Hf Hf O O Hf O Hf O O O O Hf O Hf Hf O Hf Hf O O O O O Hf O Hf O O O Y O Ga O Ga Ga O O Ga O O O Ga Ga Y O O O O O", "tags": "00001100111011010101000000110000100001011011001110101111010001100100101011122122111212212221211121221111211112211212122221222111222112221212122111111111111111111111", "positions_angstrom": [[2.664, 7.051, 7.536], [5.564, 3.476, 8.007], [6.219, 0.589, 7.037], [2.446, 10.055, 8.947], [4.225, 4.336, 11.712], [5.822, 10.465, 10.17], [6.163, 3.412, 6.507], [1.375, 8.033, 5.503], [9.483, 9.196, 12.26], [6.677, 6.702, 10.112], [0.122, 6.933, 12.292], [8.824, 4.387, 7.325], [4.958, 5.787, 11.88], [7.698, 1.54, 12.319], [7.292, 1.156, 8.149], [7.555, 2.579, 13.5], [5.41, 6.345, 6.013], [4.086, 7.164, 9.86], [6.736, 7.254, 5.704], [0.367, 10.362, 10.246], [0.376, 8.959, 7.755], [8.032, 5.595, 8.005], [9.531, 3.603, 8.565], [0.558, 3.048, 8.587], [3.46, 4.846, 8.586], [6.916, 9.828, 6.303], [0.744, 5.398, 10.297], [7.239, 1.998, 10.821], [0.179, 8.973, 6.156], [4.008, 6.889, 5.319], [3.392, 2.081, 8.608], [5.607, 4.732, 5.69], [1.121, 4.121, 11.231], [7.649, 8.38, 6.495], [3.836, 6.4, 8.463], [9.908, 4.815, 6.184], [5.872, 1.86, 6.04], [10.16, 8.13, 13.285], [5.21, 6.528, 7.612], [1.162, 7.948, 10.038], [9.586, 10.371, 11.185], [7.77, 8.082, 8.105], [5.322, 7.052, 10.919], [9.216, 7.002, 9.995], [9.162, 8.438, 5.857], [3.307, 0.58, 7.985], [7.914, 6.812, 9.076], [8.371, 10.272, 10.128], [1.933, 1.739, 13.473], [0.934, 4.253, 6.079], [0.122, 3.886, 12.431], [4.21, 3.451, 8.871], [7.168, 0.771, 9.728], [4.733, 3.4, 12.918], [1.053, 9.319, 9.194], [5.509, 10.064, 11.716], [0.987, 2.714, 5.457], [4.684, 3.524, 10.4], [1.383, 4.032, 7.608], [1.86, 5.415, 5.446], [4.829, 0.07, 7.733], [1.122, 2.931, 10.092], [9.314, 1.192, 12.152], [2.594, 0.757, 6.53], [7.766, 3.491, 6.525], [6.854, 0.09, 12.665], [0.278, 0.039, 5.65], [2.464, 6.873, 5.916], [5.476, 8.422, 11.801], [0.528, 1.597, 7.839], [0.172, 6.836, 10.671], [1.073, 1.298, 6.309], [2.496, 10.311, 19.713], [0.276, 5.111, 18.274], [9.06, 5.387, 19.455], [2.383, 8.666, 23.26], [0.912, 8.669, 21.866], [3.302, 9.799, 15.675], [8.883, 8.677, 21.659], [2.385, 1.664, 23.259], [3.346, 8.569, 19.414], [9.974, 1.679, 17.724], [7.564, 9.118, 18.674], [1.237, 10.417, 23.681], [8.117, 5.653, 17.725], [2.384, 5.162, 23.257], [10.3, 3.415, 22.144], [9.641, 3.444, 19.953], [7.637, 5.167, 23.244], [3.682, 6.914, 23.63], [5.047, 6.916, 22.154], [3.366, 1.558, 19.534], [3.68, 10.415, 23.635], [5.531, 5.347, 18.218], [7.502, 1.466, 18.516], [1.902, 8.502, 17.853], [8.884, 1.666, 21.662], [4.799, 1.822, 14.779], [0.915, 5.164, 21.861], [5.044, 10.416, 22.157], [0.715, 3.356, 17.453], [10.433, 7.217, 16.58], [3.236, 4.379, 17.692], [2.407, 6.639, 19.384], [3.629, 8.67, 21.674], [9.872, 10.235, 20.02], [10.177, 7.149, 19.793], [4.534, 3.36, 20.013], [5.04, 0.042, 20.067], [6.159, 8.667, 21.861], [5.048, 3.415, 22.154], [6.473, 7.158, 18.319], [2.66, 6.685, 15.582], [6.161, 1.664, 21.867], [4.488, 1.372, 17.77], [10.302, 6.916, 22.143], [6.076, 10.428, 18.387], [8.934, 6.919, 23.612], [6.491, 10.414, 23.679], [7.636, 8.667, 23.246], [8.887, 5.168, 21.659], [3.885, 5.246, 19.511], [1.237, 3.416, 23.681], [8.932, 10.419, 23.622], [3.633, 1.663, 21.673], [4.892, 6.982, 20.024], [8.581, 6.375, 15.855], [7.438, 5.19, 14.718], [7.638, 1.665, 23.25], [10.299, 10.419, 22.147], [3.681, 3.412, 23.63], [6.152, 3.729, 14.468], [9.181, 1.519, 19.541], [6.161, 5.167, 21.86], [6.492, 3.42, 23.675], [1.239, 6.913, 23.675], [4.952, 8.672, 18.11], [8.932, 3.418, 23.615], [1.909, 8.422, 15.814], [3.633, 5.162, 21.674], [8.287, 1.926, 16.504], [0.915, 1.667, 21.865], [6.493, 6.918, 23.674], [6.307, 0.012, 16.314], [7.514, 9.459, 14.829], [7.201, 7.703, 16.359], [4.492, 0.576, 16.03], [6.56, 3.055, 16.406], [3.679, 1.683, 13.336], [5.072, 3.867, 17.194], [9.518, 3.365, 15.962], [2.629, 4.426, 11.774], [8.858, 8.566, 19.82], [7.676, 6.882, 19.892], [1.577, 3.675, 15.67], [8.818, 0.596, 15.173], [2.869, 4.951, 15.864], [0.882, 6.944, 18.225], [0.125, 2.53, 14.005], [4.613, 4.57, 15.486], [0.826, 8.757, 14.163], [4.234, 0.288, 12.285], [8.903, 7.74, 14.258], [1.765, 2.468, 18.882]]}, "structure_after_r2SCAN": {"cell_angstrom": [10.5, 10.5, 29.0], "elements": "O O Si O Si O Si O O O O Si O Si O O Si O O O O O O Si O O O O Si O O O Si Si Si O O Si O O Si O Si O O Si Si O O Si O Si Si O Si Si O O O O O O O O O O O Si O O Si Si O O Hf Hf O O O Hf Hf O O O O Hf Hf O Hf O Hf Hf O O O O O O O Hf Hf O O O O O O O O O Hf Hf O O O Hf Hf O O Hf O Hf O O O O Hf O Hf Hf O Hf Hf O O O O O Hf O Hf O O O Y O Ga O Ga Ga O O Ga O O O Ga Ga Y O O O O O", "tags": "00001100111011010101000000110000100001011011001110101111010001100100101011122122111212212221211121221111211112211212122221222111222112221212122111111111111111111111", "positions_angstrom": [[2.664, 7.051, 7.536], [5.564, 3.476, 8.007], [6.219, 0.589, 7.037], [2.446, 10.055, 8.947], [4.23, 4.257, 11.729], [5.901, 10.286, 10.1], [6.163, 3.412, 6.507], [1.375, 8.033, 5.503], [9.384, 9.028, 12.224], [6.696, 6.652, 10.112], [0.096, 6.824, 12.251], [8.824, 4.387, 7.325], [4.99, 5.691, 11.891], [7.678, 1.342, 12.354], [7.292, 1.156, 8.149], [7.533, 2.309, 13.589], [5.41, 6.345, 6.013], [4.101, 7.12, 9.88], [6.736, 7.254, 5.704], [0.408, 10.284, 10.317], [0.376, 8.959, 7.755], [8.032, 5.595, 8.005], [9.531, 3.603, 8.565], [0.558, 3.048, 8.587], [3.46, 4.846, 8.586], [6.916, 9.828, 6.303], [0.789, 5.37, 10.237], [7.223, 1.859, 10.869], [0.179, 8.973, 6.156], [4.008, 6.889, 5.319], [3.392, 2.081, 8.608], [5.607, 4.732, 5.69], [1.139, 4.109, 11.201], [7.649, 8.38, 6.495], [3.836, 6.4, 8.463], [9.908, 4.815, 6.184], [5.872, 1.86, 6.04], [9.986, 7.93, 13.267], [5.21, 6.528, 7.612], [1.192, 7.904, 10.015], [9.591, 10.241, 11.202], [7.77, 8.082, 8.105], [5.338, 6.952, 10.927], [9.241, 6.985, 9.958], [9.162, 8.438, 5.857], [3.307, 0.58, 7.985], [7.922, 6.807, 9.069], [8.441, 10.225, 10.072], [1.909, 1.65, 13.194], [0.934, 4.253, 6.079], [0.106, 3.897, 12.377], [4.21, 3.451, 8.871], [7.203, 0.687, 9.711], [4.695, 3.266, 12.919], [1.069, 9.292, 9.2], [5.517, 9.927, 11.635], [0.987, 2.714, 5.457], [4.685, 3.478, 10.402], [1.383, 4.032, 7.608], [1.86, 5.415, 5.446], [4.829, 0.07, 7.733], [1.136, 2.907, 10.081], [9.301, 1.034, 12.198], [2.594, 0.757, 6.53], [7.766, 3.491, 6.525], [6.815, -0.086, 12.625], [0.278, 0.039, 5.65], [2.464, 6.873, 5.916], [5.493, 8.299, 11.839], [0.528, 1.597, 7.839], [0.191, 6.792, 10.631], [1.073, 1.298, 6.309], [2.326, 9.875, 19.598], [0.048, 4.674, 18.247], [8.821, 4.899, 19.39], [2.146, 8.19, 23.2], [0.675, 8.192, 21.806], [2.888, 9.62, 15.778], [8.646, 8.201, 21.599], [2.148, 1.188, 23.199], [3.151, 8.108, 19.369], [9.945, 1.348, 17.688], [7.341, 8.58, 18.628], [1.0, 9.941, 23.62], [7.905, 5.223, 17.636], [2.147, 4.686, 23.197], [10.063, 2.939, 22.084], [9.401, 2.99, 19.934], [7.4, 4.691, 23.184], [3.445, 6.438, 23.569], [4.81, 6.44, 22.094], [3.188, 1.129, 19.506], [3.444, 9.939, 23.574], [5.263, 4.753, 18.184], [7.439, 0.892, 18.384], [1.71, 8.019, 17.843], [8.646, 1.19, 21.602], [4.717, 1.435, 14.647], [0.678, 4.688, 21.801], [4.808, 9.94, 22.096], [0.734, 3.034, 17.382], [10.312, 6.771, 16.528], [2.773, 4.096, 17.677], [2.158, 6.222, 19.45], [3.392, 8.194, 21.614], [9.658, 9.742, 19.95], [9.928, 6.677, 19.745], [4.337, 2.903, 19.972], [4.871, -0.36, 19.933], [5.922, 8.191, 21.8], [4.811, 2.939, 22.093], [6.227, 6.587, 18.273], [2.654, 6.407, 15.435], [5.924, 1.188, 21.807], [4.292, 1.318, 17.63], [10.065, 6.44, 22.082], [5.939, 9.895, 18.277], [8.697, 6.443, 23.552], [6.254, 9.938, 23.618], [7.399, 8.191, 23.185], [8.65, 4.692, 21.599], [3.6, 4.763, 19.456], [1.0, 2.94, 23.62], [8.695, 9.943, 23.562], [3.396, 1.187, 21.613], [4.667, 6.469, 19.954], [8.426, 6.057, 15.815], [7.308, 4.883, 14.679], [7.402, 1.189, 23.189], [10.062, 9.943, 22.086], [3.444, 2.935, 23.569], [6.07, 3.393, 14.522], [9.086, 1.061, 19.441], [5.924, 4.691, 21.799], [6.255, 2.943, 23.615], [1.002, 6.437, 23.615], [4.756, 8.158, 18.077], [8.695, 2.942, 23.555], [1.709, 8.045, 15.814], [3.396, 4.686, 21.613], [8.282, 1.56, 16.436], [0.678, 1.191, 21.804], [6.256, 6.442, 23.613], [5.853, -0.521, 16.263], [7.173, 9.039, 14.775], [6.997, 7.302, 16.316], [4.202, 0.301, 15.942], [6.54, 2.614, 16.382], [3.649, 1.522, 13.165], [4.906, 3.153, 17.259], [9.532, 2.973, 15.864], [2.638, 4.41, 11.772], [8.647, 8.089, 19.767], [7.423, 6.36, 19.844], [1.529, 3.394, 15.537], [8.506, 0.057, 15.257], [2.803, 4.681, 15.845], [0.684, 6.489, 18.232], [0.169, 2.474, 13.884], [4.491, 4.037, 15.643], [0.594, 8.525, 14.235], [4.204, 0.152, 12.098], [8.705, 7.437, 14.17], [1.621, 2.118, 18.942]]}, "run_times": ["melt and quench of 2 cells with the learned potential PET-MAD, 64 runs (164 atoms): 2,656 to 9,174 s each on 4 vCPUs (AMD EPYC, Intel Xeon).", "r²SCAN relaxation, 128 runs (164 atoms): 116 to 869 s each on 16 vCPUs (AMD EPYC, Intel Xeon).", "HSE06 single point, 4 runs (164 atoms): 796 to 1,583 s each on 16 vCPUs (Intel Xeon)."]}